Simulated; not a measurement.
{"formula": "Mg2Rh3Sb2", "space_group": "R3m", "property": "Mössbauer parameters", "of": {"nucleus": "121Sb"}, "method": {"name": "r²SCAN", "program": "dft", "known_error": "In our tests its isomer shifts missed 16 measured ones by 0.5 mm/s on average, and its quadrupole couplings missed 83 measured ones of various elements, three of them Sb's, by 10% in the median."}, "notes": ["The parameters are for atoms at rest. Velocities are for the γ ray of 37.13 keV. The coupling is eQVzz, for the ground level's tabulated quadrupole moment Q of −543 mb (Stone, IAEA, INDC(NDS)-0833, 2021). A site's number counts its element's sites in the structure's order.", "The isomer shift is against InSb, from the density at the nucleus by a straight line that is fitted to the measured shifts of 16 sites. In our tests that line put InSb itself at +0.47 mm/s, and not at zero. How well it ranks similar crystals hasn't been tested.", "Spin–orbit coupling is left out, which can move the gradients at and beside Sb. In our tests it moved some heavy elements' by next to nothing, and Bi's in Bi₂Se₃ by over half."], "structure": {"cell": {"a": 4.418, "c": 21.515}, "sites": [["Mg", "3a", 0, 0, 0], ["Mg", "3a", 0, 0, 0.4872], ["Rh", "3a", 0, 0, 0.1246], ["Rh", "3a", 0, 0, 0.6145], ["Rh", "3a", 0, 0, 0.8711], ["Sb", "3a", 0, 0, 0.2481], ["Sb", "3a", 0, 0, 0.7419]], "relaxed_in": "r²SCAN", "starting_structure": "a guess, made by putting other elements into another crystal's structure, and relaxing or resizing it with learned potentials"}, "values": {"sites": {"Sb1": {"isomer_shift_mm_per_s": 2.93, "quadrupole_coupling_mm_per_s": -3.45, "Vzz_1e21_V_per_m2": 7.86, "asymmetry": 0, "Vzz_axis": "along c (towards a neighbouring Rh)"}, "Sb2": {"isomer_shift_mm_per_s": 2.11, "quadrupole_coupling_mm_per_s": 2.33, "Vzz_1e21_V_per_m2": -5.32, "asymmetry": 0, "Vzz_axis": "along c (towards a neighbouring Rh)"}}, "mean_isomer_shift_mm_per_s": 2.52}, "ground_state": {"method": "r²SCAN", "program": "dft", "energy_above_hull_meV_per_atom": 0, "magnetic_order": "none"}, "notes_on_the_results": {"notes": ["By Löwdin's projections, Sb1's valence shell holds 1.54 s and 3.59 p electrons, of which the p orbital along the axis of Vzz holds 1.16 electrons, and the two across it 1.22 each on average; Sb2's valence shell holds 1.64 s and 3.87 p electrons, of which the p orbital along the axis of Vzz holds 1.31 electrons, and the two across it 1.28 each on average. These counts move charge from anions to cations, so they compare only between sites with like neighbours, and to about 0.03 electron. In our tests an imbalance of under 0.2 electron followed the gradient poorly. In a few test crystals an s electron was worth about −19 mm/s of shift, and a p electron +1."]}, "run_times": {"this_property": ["r²SCAN single point with electric field gradients (7 atoms, 4,000 k-points): 20 s on 16 vCPUs (AMD EPYC).", "r²SCAN single point with electric field gradients (7 atoms, 1,728 k-points): 33 s on 4 vCPUs (AMD EPYC).", "r²SCAN single point (7 atoms, 864 k-points): 29 s on 4 vCPUs (AMD EPYC).", "Together these used 9.5 vCPU-minutes."]}}